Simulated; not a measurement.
{"formula": "K2TiF6", "space_group": "P-3m1", "property": "Seebeck coefficient against doping and temperature", "of": {"carriers": "holes"}, "method": {"name": "Boltzmann equation at a constant relaxation time, on r²SCAN's bands with spin–orbit coupling", "program": "The DFT code and BoltzTraP2 26.3.1", "known_error": "In our only tests with gaps over 1 eV in r²SCAN, on three oxides and TiCoSb, whose gaps reach 2.2 eV, it fell short of all 14 measured coefficients, typically by a third."}, "notes": ["BoltzTraP2 interpolated the bands from 63 k-points that symmetry leaves distinct, and misses further points near the edges by about 2 meV.", "Each mass is that of one parabolic band with as many holes and the same conductivity or Seebeck coefficient.", "The values without an axis are for grains of all orientations side by side.", "While one sign of carrier conducts, the coefficient depends on how the relaxation time changes with energy, and not on its length. The second set of values has scattering in proportion to the density of states, which in doped crystals missed measurements by more, nearly always falling short, and sometimes had the wrong sign.", "Doping only moves the Fermi level in the static crystal's bands, which is crude at 10²¹ per cm³. Phonon drag and polarons are left out, and whether the crystal can be so doped or so heated isn't calculated.", "The remaining notes are on the crystal's structure and ground state.", "The gap of a halide in r²SCAN is typically 25 to 35% too narrow, by our tests."], "caution": "Some of these results are doubtful; see the notes after them.", "values": {"net_doping_per_cm3": [1e+18, 1e+19, 1e+20, 1e+21], "seebeck_coefficient_microvolt_per_K": {"300 K": [865, 667, 468, 270], "600 K": [921, 723, 525, 326], "900 K": [953, 755, 556, 358]}, "seebeck_coefficient_with_scattering_by_density_of_states_microvolt_per_K": {"300 K": [855, 656, 459, 265], "600 K": [928, 730, 532, 335], "900 K": [966, 768, 570, 372]}, "seebeck_coefficient_by_axis_microvolt_per_K": {"a": {"300 K": [894, 696, 497, 299], "600 K": [930, 732, 533, 334], "900 K": [945, 746, 548, 349]}, "c": {"300 K": [829, 631, 432, 232], "600 K": [905, 707, 508, 312], "900 K": [968, 770, 572, 375]}}, "conductivity_over_relaxation_time_1e18_per_ohm_m_s": {"300 K": [0.0023, 0.023, 0.23, 2.2], "600 K": [0.0018, 0.018, 0.18, 1.7], "900 K": [0.0015, 0.015, 0.15, 1.5]}, "conductivity_over_relaxation_time_by_axis_1e18_per_ohm_m_s": {"a": {"300 K": [0.0019, 0.019, 0.19, 1.9], "600 K": [0.0017, 0.017, 0.17, 1.7], "900 K": [0.0015, 0.015, 0.15, 1.5]}, "c": {"300 K": [0.0031, 0.031, 0.31, 2.9], "600 K": [0.0018, 0.018, 0.18, 1.8], "900 K": [0.0016, 0.016, 0.16, 1.5]}}, "fermi_level_below_the_valence_band_top_eV": {"300 K": [-0.21, -0.15, -0.09, -0.03], "600 K": [-0.46, -0.35, -0.23, -0.1], "900 K": [-0.73, -0.55, -0.37, -0.19]}, "conductivity_mass_in_electron_masses": {"300 K": [12, 12, 12, 13], "600 K": [16, 16, 16, 16], "900 K": [19, 19, 19, 19]}, "seebeck_mass_in_electron_masses": {"300 K": [18, 18, 18, 17], "600 K": [14, 14, 14, 14], "900 K": [12, 12, 12, 12]}, "highest_power_factor_over_relaxation_time_1e10_W_per_m_K2_s": {"300 K": 16, "600 K": 18, "900 K": 19}, "doping_at_that_power_factor_per_cm3": {"300 K": 1e+21, "600 K": 1e+21, "900 K": 1e+21}, "seebeck_coefficient_at_that_power_factor_microvolt_per_K": {"300 K": 270, "600 K": 326, "900 K": 358}, "gap_of_these_bands_eV": 5.47}, "structure": {"cell": {"a": 5.7, "c": 4.603}, "sites": [["K", "2d", "1/3", "2/3", 0.2998], ["Ti", "1a", 0, 0, 0], ["F", "6i", 0.1576, 0.8424, 0.7735]], "relaxed_in": "r²SCAN", "starting_structure": "a measured one from the Crystallography Open Database"}, "ground_state": {"method": "r²SCAN", "program": "dft", "energy_above_hull_meV_per_atom": 0, "magnetic_order": "none"}, "notes_on_the_results": {"notes": ["The holes are so heavy that they may hop rather than move in bands, which the calculation assumes.", "The bands have a gap of 5.47 eV, against a gap of 5.47 eV without spin–orbit coupling.", "Within 0.3 eV of their top, the valence bands have maxima at a point near k = (0, 0.25, 0.32) (2 valleys), at Γ (one valley, 0.01 eV lower), at a point near k = (0, 0, 0.31) (2 valleys, 0.03 eV lower), at a point near k = (0, 0, 0.17) (2 valleys, 0.07 eV lower) and further off at other points. Here k is in the reciprocal axes of the conventional cell. Valleys with a barrier of under 15 meV between them count as one.", "The highest power factor is sought among the dopings of 10¹⁷ to 10²¹ per cm³ that give the coefficient the carriers' own sign, and leave the Fermi level within 0.5 eV of the gap. At 300, 600 and 900 K it is still rising at one of those limits."]}, "run_times": {"this_property": ["r²SCAN+SOC single point with band energies, 2 runs (9 atoms, 80 k-points): 8 s (bands at 51 k-points) and 9 s (bands at 48 k-points) on 16 vCPUs (AMD EPYC).", "BoltzTraP2, band interpolation and Boltzmann transport (9 atoms, 13 bands, 63 irreducible k-points): 7 s on 4 vCPUs (AMD EPYC).", "BoltzTraP2, band interpolation and search for valleys (9 atoms, 13 bands, 63 irreducible k-points): 3 s on 4 vCPUs (AMD EPYC).", "Together these used 5.2 vCPU-minutes."]}}